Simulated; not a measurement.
{"film": "amorphous InGaZnO₄ of low density (4.75 g/cm³)", "defect": "an oxygen vacancy", "method": "Plane-wave PAW DFT in VASP 6.6.1, with the potentials In_d, Ga_d_GW, Zn, O and H, at 450 eV, in a periodic amorphous cell of about 72 metal atoms, made self-consistent at the one k-point (¼, ¼, ¼). Each run begins with a rough one in PBEsol, which in a charged cell gives a BRMIX warning, as it starts from neutral atoms. Every run is a single point at a structure that r²SCAN relaxed in our DFT code, in a cell that a learned potential had quenched. A defect's structure is a minimum from a search about one site. It needn't be the lowest there, nor its charge the stable one. The cell has one defect for about 100 O, and a uniform background cancels any charge. Its O are matched to the perfect film's by the least movement, which also names any vacant site, and a distance from the defect is from the nearest of that site and its H. The O K edge is the absorption of X-rays by one O's 1s electron, in the dipole approximation, as the mean of three polarisations. The cell is made self-consistent, without spin, with a whole 1s electron or half of one taken from that O and from the cell, in the meta-GGA r²SCAN or LAK. With that density held, the empty levels are found at four special k-points. A line's energy is its level, plus the cost in total energy of the whole hole in the same functional, plus one constant for each method, which puts crystalline ZnO's highest peak at 537.6 eV, the median of seven published spectra, which span 1.1 eV. Lines are Gaussians, 1 eV wide at half height, and there are no vibrations or excitations of a second electron. Everything is for 528 to 548 eV. The edge is where the cross-section first reaches 0.25 Mb, the mean energy is weighted by it, and a peak is a maximum that stands out by 3% of the highest. An initial-state shift is the depth of r²SCAN's 1s level with no hole, less the mean in the perfect cell. For that, the levels of the half of the atoms that lie furthest from the defect are aligned with the perfect cell's. The O is the hydroxyl's, or at a vacancy the one within 4 Å whose level the vacancy changes most, up or down. It's compared with the O at the same site of the perfect film. A film's spectrum would be the mean over all its O. The initial-state shifts aren't corrected for the charged defect's periodic images or background. In, Ga and Zn count as bonded to O within 2.65, 2.35 and 2.5 Å, and to H within 2.45, 2.2 and 2.25, and H to O within 1.3.", "film's_making": "The film is modelled by 8 cubic, periodic and stoichiometric cells of 168 atoms, with no surface and no hydrogen of their own. A learned potential cooled each from a melt, at 10 K/ps from 1,900 to 700 K, in a swollen box that it then released, which left it less dense, with wider voids. r²SCAN relaxed the cells to zero pressure, though a cube keeps a shear stress of about 1 GPa, and aged them: it put a vacancy (neutral, and +2) or a proton at each O, or a hydride beside each metal atom, relaxed, undid that and relaxed again, and kept any form that was over 0.04 eV lower with no O–O or metal–metal bond. A wider search can still find lower ones. A sputtered or ALD film isn't made so, and its structure may differ.", "known_errors": "At three sites in r²SCAN with a whole hole, a 3×3×3 mesh in place of the four k-points changed the cross-section by 1% on average, and moved the edge and peaks by at most 0.1 eV, though a faint peak can come or go. No larger cell was tried, and no second code has repeated a spectrum.", "lab_check": "Six measured peaks of crystalline β-Ga₂O₃, In₂O₃ and Mg(OH)₂ were compared with our nearest ones. On the scale that we had fixed beforehand, from the highest peaks of ZnO and MgO, r²SCAN's with a whole hole were 1.0 eV off on average, or 30% of the peaks' spacing, which misses our bar of 15%. That matched different peaks of MgO, so after seeing the spectra we set the scale here on ZnO alone. On it the miss is 0.5 eV (15%) with a whole hole in either functional, which is no fresh test. Half a hole does as well on the oxides, but gives no separate first peak in the hydroxide. The heights weren't checked, and we found no measured spectrum of a film like these or of a defect.", "series": "O K edges: oxygen vacancies in amorphous InGaZnO₄ of low density (4.75 g/cm³)", "cell": {"name": "cell 6, site 152", "atoms_with_no_defect": "In24 Ga24 Zn24 O96", "side_Å": 13.84, "film's_density_g/cm³": 4.75}, "charge": "+2", "metals_about_the_vacant_site_in_the_perfect_film": "InGa", "atoms_within_4_Å_of_the_defect_or_described_below,_by_their_numbers_in_this_cell,_xyz_in_Å": "the vacant site: 0.00 0.00 0.00; O 152: 1.43 0.20 1.80; In 19: -0.93 -2.18 0.53; Ga 33: -0.44 1.72 -1.69; O 157: 1.12 1.01 -1.96; O 97: -0.66 -2.48 -1.49; In 10: 2.45 -1.40 0.94; O 137: 1.99 -1.66 -1.47; O 89: -2.15 1.21 -1.95; O 100: 0.90 -2.84 1.09; Ga 43: 1.51 -0.48 -2.90; Zn 62: 1.75 2.06 1.91; O 155: -0.53 3.42 -1.14; Zn 70: 0.82 -0.41 3.55; O 126: -1.99 -2.48 2.26", "about_this_form": ["The perfect film here is a lower form of the cell, to which the search for this defect led.", "The film doesn't go back once this defect is undone, so its changes include a lasting rearrangement."], "O": "atom 89", "is": "the most changed O within 4 Å", "neighbours_(and_how_many_O_each_metal_has)": "Ga at 1.81 Å (3 O), Ga at 1.91 Å (4 O), In at 2.22 Å (5 O)", "from_the_defect_Å": 3.14, "in_the_perfect_film": "Ga at 1.87 Å (4 O), Ga at 1.89 Å (4 O), In at 2.13 Å (5 O)", "moved_from_there_Å": 0.22, "initial-state_shift_in_r²SCAN_eV": 0.96, "of_which_the_change_from_the_perfect_film_eV": 0.9, "absorption_in_the_perfect_film": {"cross-section_in_Mb_at_every_0.5_eV_from_528_eV": {"r²SCAN, whole hole": "0.00 0.00 0.00 0.00 0.00 0.00 0.02 0.06 0.17 0.35 0.57 0.79 0.98 1.16 1.12 1.00 0.96 0.90 0.74 0.67 0.65 0.65 0.64 0.57 0.45 0.42 0.46 0.45 0.40 0.34 0.33 0.36 0.35 0.33 0.35 0.37 0.37 0.38 0.40 0.40 0.40", "r²SCAN, half a hole": "0.00 0.00 0.00 0.00 0.00 0.01 0.04 0.09 0.18 0.29 0.41 0.49 0.64 1.00 1.25 1.29 1.25 1.06 0.87 0.83 0.86 0.89 0.90 0.75 0.60 0.59 0.59 0.55 0.48 0.44 0.47 0.46 0.41 0.39 0.42 0.42 0.41 0.43 0.44 0.44 0.44", "LAK, whole hole": "0.00 0.00 0.00 0.00 0.00 0.00 0.02 0.07 0.20 0.38 0.61 0.81 0.98 1.17 1.16 1.03 0.94 0.81 0.67 0.61 0.61 0.59 0.57 0.51 0.43 0.42 0.44 0.41 0.38 0.34 0.34 0.38 0.36 0.34 0.36 0.37 0.36 0.38 0.40 0.39 0.39"}, "peaks_in_eV_(and_Mb)": {"r²SCAN, whole hole": "534.6 (1.18), 541.1 (0.47)", "r²SCAN, half a hole": "535.6 (1.29), 538.8 (0.91)", "LAK, whole hole": "534.7 (1.19)"}, "edge_eV": {"r²SCAN, whole hole": 532.24, "r²SCAN, half a hole": 532.34, "LAK, whole hole": 532.16}, "mean_energy_eV": {"r²SCAN, whole hole": 538.58, "r²SCAN, half a hole": 538.94, "LAK, whole hole": 538.53}}, "absorption_with_the_defect": {"cross-section_in_Mb_at_every_0.5_eV_from_528_eV": {"r²SCAN, whole hole": "0.00 0.00 0.00 0.00 0.00 0.00 0.05 0.17 0.29 0.46 0.68 0.99 1.38 1.34 0.98 0.65 0.50 0.53 0.60 0.58 0.60 0.72 0.71 0.61 0.56 0.50 0.47 0.50 0.49 0.40 0.33 0.33 0.33 0.30 0.28 0.27 0.32 0.40 0.47 0.49 0.46", "r²SCAN, half a hole": "0.00 0.00 0.00 0.00 0.00 0.01 0.04 0.12 0.23 0.36 0.56 0.80 1.11 1.27 1.25 1.06 0.86 0.80 0.74 0.62 0.65 0.79 0.84 0.84 0.76 0.64 0.63 0.66 0.61 0.49 0.43 0.43 0.41 0.35 0.31 0.33 0.39 0.45 0.51 0.51 0.48", "LAK, whole hole": "0.00 0.00 0.00 0.00 0.00 0.02 0.11 0.21 0.31 0.49 0.73 1.14 1.34 1.08 0.83 0.64 0.52 0.55 0.60 0.55 0.60 0.70 0.65 0.57 0.53 0.46 0.44 0.46 0.45 0.39 0.34 0.33 0.32 0.30 0.29 0.30 0.35 0.42 0.48 0.47 0.41"}, "peaks_in_eV_(and_Mb)": {"r²SCAN, whole hole": "534.2 (1.43), 538.7 (0.74)", "r²SCAN, half a hole": "534.7 (1.28), 539.0 (0.84), 541.4 (0.66), 547.2 (0.52)", "LAK, whole hole": "533.9 (1.35), 536.9 (0.60), 538.5 (0.70), 547.2 (0.48)"}, "edge_eV": {"r²SCAN, whole hole": 531.82, "r²SCAN, half a hole": 532.1, "LAK, whole hole": 531.75}, "mean_energy_eV": {"r²SCAN, whole hole": 538.49, "r²SCAN, half a hole": 538.81, "LAK, whole hole": 538.44}}, "change_from_the_perfect_film_eV": {"edge": {"r²SCAN, whole hole": -0.41, "r²SCAN, half a hole": -0.24, "LAK, whole hole": -0.41}, "mean energy": {"r²SCAN, whole hole": -0.1, "r²SCAN, half a hole": -0.13, "LAK, whole hole": -0.09}}, "run_times": ["r²SCAN ground state, with core levels and field gradients, in VASP, 2 runs (167 to 168 atoms): 736 to 936 s each on 16 vCPUs (AMD EPYC, Intel Xeon).", "r²SCAN single point with a core hole, and its absorption at that density, in VASP, 2 runs (167 to 168 atoms): 2,763 to 2,793 s each on 16 vCPUs (AMD EPYC).", "r²SCAN single point with half a core hole, and its absorption at that density, in VASP, 2 runs (167 to 168 atoms): 2,797 to 8,565 s each on 16 vCPUs (AMD EPYC).", "LAK single point with a core hole, and its absorption at that density, in VASP, 2 runs (167 to 168 atoms): 3,236 to 3,545 s each on 16 vCPUs (AMD EPYC, Intel Xeon).", "LAK ground state, with core levels and field gradients, in VASP, 2 runs (167 to 168 atoms): 623 to 1,307 s each on 16 vCPUs (AMD EPYC)."]}